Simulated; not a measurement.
{"formula": "La2Ni2AsP", "space_group": "P-6m2", "property": "optical response and colour of a metal", "method": {"name": "r²SCAN", "program": "dft", "known_error": "In our tests on 21 metals, its reflectance near 633 nm missed the measured one by 4 percentage points in the median, but by 19 to 28 in copper, TiN and AuAl₂, and in an earlier test by 38 in VN."}, "notes": ["The spectrum is that of independent particles, without local fields or spin–orbit coupling. The free electrons' damping isn't calculated, but taken as 0.1 eV. The transitions between bands are smeared by 0.1 eV, and their lifetimes, which would smooth peaks and dips, are left out.", "A reflectance is a flat surface's at normal incidence, and the colour is that of its mirror reflection in daylight. They and ε are means over polarisations. The film is free-standing and has that mean ε, and the sunlight is AM1.5G. The sphere is far smaller than the wavelength, and a value for a range is a mean over photon energy. The dip is the lowest clear local minimum from 390 to 750 nm, and its place is only rough.", "r²SCAN misplaces the f levels of La, so the transitions from or to them are unreliable.", "The lowest plasmon is taken as the first energy at which ε₁ rises through zero with an ε₂ under 2, or under 5 if that zero is sharp. The strongest peak of energy loss can lie far higher. Over 8 eV ε₁ often grazes zero, so the plasmon can be many eV wide, and another zero could have counted. Its energy hasn't been tested against measurement."], "values": {"unscreened_plasma_energy_of_free_electrons_eV": 2.65, "least_unscreened_plasma_energy_over_polarisations_eV": 1.7, "polarisation_of_plasmon_and_onset": "across c", "lowest_plasmon_eV": 14.45, "interband_onset_eV": null, "reflectance_percent": {"450 nm": 40, "550 nm": 43, "633 nm": 45, "650 nm": 43}, "permittivity_at_633_nm": {"ε1": 8.4, "ε2": 16}, "dip_in_reflectance": {"wavelength_nm": 700, "reflectance_percent": 38}, "interband_ε2": {"0.5 eV": 11, "0.75 eV": 9.4, "1 eV": 24, "1.25 eV": 20, "1.5 eV": 15, "2 eV": 17, "3 eV": 9.1, "5 eV": 7.0}, "colour_CIELAB": {"L*": 72, "a*": 0, "b*": 4, "C*": 4}, "sunlight_absorbed_by_an_opaque_piece_percent": 55, "daylight_through_a_10_nm_film_percent": 31, "width_of_hyperbolic_range_eV": 0.0, "absorption_of_a_small_sphere_in_water_um2_per_um3": {"400 to 700 nm": 16, "700 to 1350 nm": 6.5}, "mean_interband_ε2_from_800_to_2500_nm": 16}, "structure": {"cell": {"a": 4.08, "c": 8.266}, "sites": [["La", "2g", 0, 0, 0.244], ["Ni", "1c", "1/3", "2/3", 0], ["Ni", "1f", "2/3", "1/3", 0.5], ["As", "1d", "1/3", "2/3", 0.5], ["P", "1e", "2/3", "1/3", 0]], "relaxed_in": "r²SCAN", "starting_structure": "a calculated one from the Open Quantum Materials Database"}, "ground_state": {"method": "r²SCAN", "program": "dft", "energy_above_hull_meV_per_atom": 30, "magnetic_order": "none"}, "notes_on_the_results": {"notes": ["The free electrons' plasma energy is 2.65 eV (3.0 across c and 1.7 along c). The plasmon is given for light polarised across c, where the crystal conducts best. That polarisation's ε₁ first rises through zero at 0.66 eV, but with an ε₂ of 12 that is too damped to count as a plasmon. The lowest zero that is sharp, or has little loss, is the plasmon at 14.45 eV.", "Up to 8 eV, the mean ε₂ of the transitions between bands has local peaks of 25 at 1.1 eV, 16 at 2.0 eV, 11 at 5.7 eV and 9.0 at 6.9 eV. For light polarised across c, the ε₂ of the transitions between bands is already over 1 at 0.3 eV, the lowest energy that is looked at, so no onset is given. A clear window, in which it stays under 1 just above the plasmon, is looked for only where the plasmon lies under 5 eV.", "At 633 nm, depending on the polarisation, it reflects 43% across c and 49% along c, a contrast of 7 points by the unrounded values.", "Between 0.5 and 5 eV, a small sphere of it in water absorbs with its most prominent peak at 4.60 eV, where its cross-section for each volume is 45 μm² per μm³ and ε is 1.5 + 7.7i for the polarisation that absorbs most. The sphere's plasmon needs ε₁ near −3.5 and a small ε₂.", "From 5.97 eV to 6.58 eV, ε₁ is negative for one polarisation and positive for another, and that is the widest of several such stretches. But to count as hyperbolic it has to be larger in size than ε₂ in both, and no such range is 0.05 eV wide. Within that stretch it comes nearest at 6.40 eV, where ε is −1.2 + 7.3i across c and 2.3 + 7.3i along c."]}, "run_times": {"this_property": ["r²SCAN single point with independent-particle optics (6 atoms, 726 k-points, 109 bands, k·p interpolation between the k-points): 91 s on 4 vCPUs (AMD EPYC)."]}}